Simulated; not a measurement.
{"title": "A matched pair for the selective deposition of Mo: MoF₆, with no inhibitor, on Mo(110) and on InGaZnO₄", "precursor": "MoF₆ [molybdenum hexafluoride]", "co-reactant": "H₂ [hydrogen]", "series": ["Selective deposition: each precursor, with no inhibitor, on two surfaces. The first is bare Mo(110), and the second is amorphous InGaZnO₄ with 6.9 OH per nm²", "Selective deposition: MoF₆ [molybdenum hexafluoride], with no inhibitor, on two surfaces. The first is bare Mo(110), and the second is each member in turn"], "method": "Plane-wave PAW DFT, on periodic slabs. Learned potentials quenched any glass and proposed the poses and paths, and r²SCAN+rVV10 refined the lowest, so it gives the structures, bond lengths and charges. The other functionals' energies are single points on those structures, with hybrids only where the slab has a gap. A lower pose or path may exist, and only a few sorts of first reaction were searched.", "known_errors": "Such calculations failed our test of whether they predict a measured selectivity. A kinetic rule, which we fixed beforehand, turned their energies into a call of growth on one surface, on the other, or with no selectivity. It was right for 22 of 50 published cases (44%), where always saying “no selectivity” is right for 25. Of the 25 selective cases it got 6 and had 3 backwards, and it called 9 of the other 25 selective. Where all the functionals agreed it was right for 19 of 38. On 24 further cases it got 11, as does that same guess. This tests the slabs, the energies and that rule together, and says nothing of any one energy's accuracy. The simpler comparisons of rates that are given here weren't tested themselves, and neither they nor the methods' agreement should be read as a forecast of whether or where a film grows. Each surface is one small, ideal patch, which is taken to stay as it is. A rate is that of the most reactive site that was found, however scarce, so a face with few such sites can seem as reactive as one with many. Steps, grain boundaries, dirt, later reactions, the precursor's decomposition in the gas and the growth of nuclei are left out, so a ratio of first steps' rates isn't a film's selectivity. This method's transition states missed our check against measurements: r²SCAN+rVV10 put 18 of 19, mostly of small molecules on silicon and metals, lower against the gas than experiments do, and was off by 0.38 eV on average (76% of their mean size, or 3.7 decades in a rate at 250 °C), and rev-vdW-DF2 by 0.30 eV (59%). A second check judged r²SCAN+rVV10's mean errors by pass marks that we fixed beforehand. Its measurements are mostly of small molecules, and its desorptions mostly of weakly bound ones, near 200 K. The 55 free-energy barriers to desorption from metals were 22% off, mostly too high, which passes, but is no better than guessing one value for all (rev-vdW-DF2 was 30% off, mostly too low, and misses). Without Au and Ag r²SCAN+rVV10's error is 32%, which would miss. The 31 on bare oxides and graphite were 18% off, which passes (rev-vdW-DF2 was 29% off, and misses). The 20 prefactors of desorption were 1.5 decades off, mostly too high, which only just passes, but is no better than guessing one value for all. The 16 free-energy barriers to a first reaction on metals were 26% off, mostly too low, which misses (rev-vdW-DF2 was 26% off, mostly too low, and misses). The 14 free-energy barriers to a layer's decomposition on metals were 51% off, mostly too high, which misses, and is no better than guessing one value for all (rev-vdW-DF2 was 50% off, and misses). The worst was four times too high, in a perfect layer that left its fragments no free site, and 3 more layers gave no value. The 10 chances that a precursor reacts at a collision were 4.2 decades off, too high in 8, which misses, and is no better than guessing one value for all (rev-vdW-DF2 was 4.0 decades off, too high in 8, and misses). About half of those references are our estimates from the dose that saturates a face, whereas the calculation is for its best site. The 12 chances that H₂ or CH₄ reacts at a collision with a metal were 1.6 decades off, too high in 12, which passes (rev-vdW-DF2 was 1.0 decades off, too high in 10, and passes). The 43 full layers' densities were 27% off, which misses. On metals the outcome was right for 42 of 43 molecules that react on heating, and 18 of 27 that leave whole, which misses. Another 5 of its slowest cases hadn't ended. No rate was checked for a precursor of Mo, Ru or Hf, on a native oxide, or for any precursor on a layer. The InGaZnO₄ slab isn't in its lowest form. The values here count from the slab as it was prepared, unless they say otherwise.", "definitions": "Energies are electronic ones, in eV, with no zero-point term. A binding energy, a top and a reaction energy count from the surface and the molecule apart, and are negative where they lie lower. A reaction's top is its highest saddle, or what stands in for one, and its products may lie higher still. Its barrier is that top above the whole molecule's bound state, as it's given. No barrier was searched between that state and the gas or a path's start, so the desorption barrier is taken as the binding's size. A reaction's values are those of the site where its path was followed, and its product may lie lower at another. A table of the fastest reaction's rates takes each method's own fastest at each temperature. A star marks what is bound to the surface, and ·H a molecule or ligand that has taken up a hydrogen.", "rates": {"about": "Rates are by transition-state theory, from each named method's energies on r²SCAN+rVV10's structures, with a value for each temperature. The spread is the range of the methods' logarithms. rev-vdW-DF2 and optB88-vdW are close kin, so their agreement shows little. Gases are ideal, with their translation, rigid rotation, symmetry number and spin. Calculated vibrations are r²SCAN+rVV10's harmonic ones, of the whole molecule and of the surface's light atoms that it engages. A small imaginary one counts as real, and any under 50 cm⁻¹ is raised to that. Estimated vibrations come from a rule of ours, which turns a gas's rigid motions into soft vibrations and is fitted to calculated ones, so their prefactors are only typical ones. On 919 calculated states, most of them outside that fit, it misses the free energy's thermal part by 12% on average (about 13-fold in a rate at 280 °C), and by far more with bulky ligands, so it's shifted to match a like calculated state where there is one. Every site is taken to cover 0.2 nm², to match the calculated one, to ignore its neighbours and to trap each molecule that strikes it while it's empty. Desorption follows from that by detailed balance. “At once” marks a constant over kT/h, about 10¹³ s⁻¹, where this theory fails and no spread is given. A reaction's rate is how fast an unreacted site is converted for good, if that were its only reaction. A product can fall back until its by-product leaves, or until a further step uses it up, which is assumed to take a second. Only the time that a site spends unreacted is counted, so a rate can exceed that step's. A reaction with no barrier, whose product lies below the bound molecule, is taken straight from the gas, with no wait as that molecule, so its rate is an upper limit. An H atom that splits off an arriving molecule on a metal is assumed not to return. The rate includes the wait for a molecule, so it can't exceed the collisions, and methods that all reach that limit may still differ on the barrier. Tunnelling, other conformers and a weakly bound molecule's free gliding are left out, so the spread isn't the whole error. These are single steps on an ideal face, and not rates of growth.", "celsius": [250, 400, 550], "pressures_Pa": {"precursor": 10, "co-reactant": 100}}, "surfaces": {"Mo(110)": {"is": "bare Mo(110)", "work_function_eV": {"r²SCAN+rVV10": 4.74}}, "InGaZnO₄": {"is": "amorphous InGaZnO₄ with 6.9 OH per nm²", "note": "This is one patch of 1.2 nm² of one glass, whose sites differ from each other and from other patches'.", "slab's_band_edges_from_the_vacuum_eV": {"r²SCAN+rVV10": {"highest_filled": -5.87, "lowest_empty": -3.96}, "HSE06-D3(BJ)": {"highest_filled": -6.7, "lowest_empty": -3.64}}}}, "precursor_on_the_clean_surfaces": {"Mo(110)": {"cell": "1.12 nm², 64 atoms before the gas, 3×3 k-points and 570 eV", "whole_molecule": {"held_by": "4 bonds between its F and the face's Mo and 2 bonds between its Mo and the face's Mo", "shortest_distances_Å": {"its F to the face's Mo": 2.07, "its Mo to the face's Mo": 3.21}, "its_most_stretched_bond": "Mo–F, by 13%", "bader_charge_of_the_bound_molecule_e": -1.64, "binding_energy_eV": {"r²SCAN+rVV10": -3.39, "rev-vdW-DF2": -2.59, "optB88-vdW": -2.79, "spread": "0.80 eV (24%)"}, "vibrations": "calculated", "desorption": {"log10_prefactor_per_second_at_400_C": 15.7, "log10_rate_constant_per_second": {"r²SCAN+rVV10": [-15.9, -8.8, -4.3], "rev-vdW-DF2": [-8.1, -2.8, 0.6], "optB88-vdW": [-10.0, -4.3, -0.7], "spread": [7.8, 6.0, 4.9]}}}, "fastest_reaction_by_r²SCAN+rVV10_at_400_C": {"equation": "MoF₆ → MoF₄* + F* + F*", "doubts": ["Some of these results are doubtful; see the notes after them."], "sort": "a reaction in which its Mo–F bond parts", "bader_charge_of_the_gas's_atoms_at_its_end_e": -3.02, "reaction_energy_eV": {"r²SCAN+rVV10": -6.16, "rev-vdW-DF2": -5.26, "optB88-vdW": -5.4, "spread": "0.90 eV (15%)"}, "vibrations": "calculated", "notes_on_the_results": {"doubts": ["No barrier was found on the path to its product, so its rate is an upper limit.", "Its reaction energy is that of a lower form of the product, to which no way was calculated."]}}, "log10_rate_of_the_fastest_reaction_per_site_per_second": {"r²SCAN+rVV10": [4.2], "rev-vdW-DF2": [4.2], "optB88-vdW": [4.2]}, "other_reactions": [{"equation": "MoF₆ → MoF₄* + F* + F*, in which further bonds part too", "doubts": ["Some of these results are doubtful; see the notes after them."], "r²SCAN+rVV10": {"top_eV": -3.38, "reaction_energy_eV": -6.08}, "notes_on_the_results": {"doubts": ["Bonds other than its own changed too, and the energies include that.", "Its reaction energy is that of a lower form of the product, to which no way was calculated."]}}]}, "InGaZnO₄": {"cell": "1.16 nm², 105 atoms before the gas, 1×1 k-points and 570 eV", "doubts": ["Some of these results are doubtful; see the notes after them."], "whole_molecule": {"held_by": "1 bond between its Mo and the face's O, 2 bonds between its F and the face's In and 2 hydrogen bonds between its F and the face's H", "shortest_distances_Å": {"its Mo to the face's O": 1.75, "its F to the face's In": 2.18, "its F to the face's H": 1.61}, "its_most_stretched_bond": "Mo–F, by 14%", "bader_charge_of_the_bound_molecule_e": -0.72, "binding_energy_eV": {"r²SCAN+rVV10": -2.34, "rev-vdW-DF2": -1.79, "optB88-vdW": -1.97, "HSE06-D3(BJ)": -2.18, "ωB97M-V": -2.29, "spread": "0.55 eV (24%)"}, "vibrations": "calculated", "desorption": {"log10_prefactor_per_second_at_400_C": 17.7, "log10_rate_constant_per_second": {"ωB97M-V": [-3.3, 1.4, 4.4]}}}, "fastest_reaction_by_r²SCAN+rVV10_at_400_C": {"equation": "O–H* + MoF₆ → O–MoF₅* + HF, with that O pulled off the face in the product's settled form", "sort": "exchange of its F with the face's O–H", "lengths_at_its_top_Å": {"O–H, parting": 1.33, "H–F, forming": 1.04, "Mo–O, forming": 1.74}, "barrier_eV": {"r²SCAN+rVV10": 1.3, "rev-vdW-DF2": 1.02, "optB88-vdW": 1.01, "HSE06-D3(BJ)": 0.94, "ωB97M-V": 1.14, "spread": "0.36 eV (28%)"}, "top_eV": {"r²SCAN+rVV10": -1.04, "rev-vdW-DF2": -0.77, "optB88-vdW": -0.96, "HSE06-D3(BJ)": -1.24, "ωB97M-V": -1.15, "spread": "0.47 eV (45%)"}, "reaction_energy_with_the_by_product_in_the_gas_eV": {"r²SCAN+rVV10": -0.54, "rev-vdW-DF2": -0.42, "optB88-vdW": -0.59, "HSE06-D3(BJ)": -0.87, "ωB97M-V": -0.78, "spread": "0.45 eV (83%)"}, "the_same_with_the_product_settled_to_a_lower_form_which_the_rates_do_not_use_eV": {"r²SCAN+rVV10": -0.81, "rev-vdW-DF2": -0.71, "optB88-vdW": -0.91, "HSE06-D3(BJ)": -1.24, "ωB97M-V": -1.18, "spread": "0.53 eV (65%)"}, "desorption_barrier_of_the_by_product_eV": {"r²SCAN+rVV10": 1.02, "rev-vdW-DF2": 0.9, "optB88-vdW": 0.93, "HSE06-D3(BJ)": 0.92, "ωB97M-V": 0.88, "spread": "0.14 eV (14%)"}, "vibrations": "calculated and estimated", "log10_prefactor_per_second_at_400_C": 13.4}, "log10_rate_of_the_fastest_reaction_per_site_per_second": {"ωB97M-V": [3.3]}, "other_reactions": [{"equation": "MoF₆ → MoF₅* + F*, with one of the face's O pulled off it and onto the Mo", "doubts": ["Its top is the highest structure on the lowest way through all that DFT's search calculated, and may be no true saddle."], "r²SCAN+rVV10": {"top_eV": -2.16, "reaction_energy_eV": -2.28}, "notes_on_the_results": {"doubts": ["At 400 °C its product mostly falls back."]}}, {"equation": "MoF₆ → MoF₆*, with new covalent bonds", "no_result": "DFT followed it, but its top, its product or its rate was unsound, so its values are left out. As calculated it wasn't clearly faster than those that are given, though it might be."}], "notes_on_the_results": {"doubts": ["The face has rearranged under the bound molecule, in that 1 of its In–O, 1 of its Zn–O and 1 of its O–H bonds parted. The binding includes that, and no barrier to it was searched for.", "The search for poses also met a reacted state (MoF₆ → MoF₆(O)*, with what it took from the face in brackets) at about -2.6 eV in r²SCAN+rVV10, below the bound molecule and every product on the surface that is given. No path to it is given, so the molecule may be held more firmly than these values and rates suggest."]}}}, "co_reactant_on_the_clean_surface": {"Mo(110)": {"cell": "1.12 nm², 64 atoms before the gas, 3×3 k-points and 510 eV", "whole_molecule": {"held_by": "2 bonds between its H and the face's Mo", "shortest_distances_Å": {"its H to the face's Mo": 1.88}, "its_most_stretched_bond": "H–H, by 17%", "bader_charge_of_the_bound_molecule_e": -0.17, "binding_energy_eV": {"r²SCAN+rVV10": -0.5, "rev-vdW-DF2": -0.4, "optB88-vdW": -0.35, "spread": "0.15 eV (30%)"}, "vibrations": "calculated", "desorption": {"log10_prefactor_per_second_at_400_C": 14.4, "log10_rate_constant_per_second": {"r²SCAN+rVV10": [10.2, 11.2, 11.7], "rev-vdW-DF2": [11.1, 11.9, 12.3], "optB88-vdW": [11.6, 12.3, 12.6], "spread": [1.4, 1.1, 0.9]}}}, "fastest_reaction_by_r²SCAN+rVV10_at_400_C": {"equation": "H₂ → H* + H*", "doubts": ["Some of these results are doubtful; see the notes after them."], "sort": "scission of its H–H bond", "lengths_at_its_top_Å": {"H–H, parting": 1.06}, "bader_charge_of_the_gas's_atoms_at_its_end_e": -0.98, "barrier_eV": {"r²SCAN+rVV10": 0.05, "rev-vdW-DF2": 0.07, "optB88-vdW": 0.08, "spread": "0.03 eV"}, "top_eV": {"r²SCAN+rVV10": -0.45, "rev-vdW-DF2": -0.34, "optB88-vdW": -0.27, "spread": "0.18 eV (40%)"}, "reaction_energy_eV": {"r²SCAN+rVV10": -1.62, "rev-vdW-DF2": -1.41, "optB88-vdW": -1.33, "spread": "0.29 eV (18%)"}, "vibrations": "calculated", "log10_prefactor_per_second_at_400_C": 13.0, "notes_on_the_results": {"doubts": ["By r²SCAN+rVV10 at 400 °C its H could return within a second, so its rate holds only if that H is carried off."]}}, "log10_rate_of_the_fastest_reaction_per_site_per_second": {"r²SCAN+rVV10": [6.2, 6.2, 6.1], "rev-vdW-DF2": [6.2, 6.1, 6.0], "optB88-vdW": [6.2, 6.0, 5.9], "spread": [0.0, 0.2, 0.2]}}}, "run_times": {"about": "Measured hours of all the calculations that this pair draws on, most of which other records share. A card is a GPU.", "programs": ["dft", "dft", "PET-MAD-S 1.6.0", "simple-dftd3 1.7"], "r²SCAN+rVV10": {"core_hours": 1052.98}, "rev-vdW-DF2": {"core_hours": 45.59}, "optB88-vdW": {"core_hours": 63.43}, "HSE06-D3(BJ)": {"core_hours": 37.19}, "ωB97M-V": {"core_hours": 74.24}, "searches, and other runs": {"core_hours": 106.94, "card_hours": 0.14}}}